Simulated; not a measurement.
{"pair": "Li–Ne", "atomic_numbers": [3, 10], "series": ["Short-range repulsion between Li and another atom", "Short-range repulsion between Ne and another atom"], "about": "The energy of two neutral atoms as they're pushed together, over that of the separate atoms in the same method. It sets how an ion scatters and slows in plasma etching, sputtering and implantation. Each value is that of the lowest electronic state found with the nuclei at rest. A real collision can be too fast to stay in that state, and can eject electrons, and in a solid the neighbours change the last few eV.", "method": "All-electron calculations in PySCF, spin-unrestricted, with scalar relativity (spin-free X2C), Gaussian nuclei, density fitting and no spin–orbit coupling. The basis is Dyall's uncontracted all-electron triple-zeta one, to which we added even-tempered diffuse functions, and d and f functions in its gaps. It has no counterpoise correction. Of the functionals, r²SCAN is the main one, and only ωB97M-V has a term for dispersion.", "search": "At each distance r²SCAN searched the spins and the numbers of filled σ, π, δ and φ orbitals, in the like double-zeta basis, with real orbitals and the symmetry C2v. It moved one electron at a time, tried the neighbouring distances' configurations and orbitals, and tried opposite spins on the two atoms. The other methods ranked up to twelve of its configurations within 2 eV of its lowest, in that basis. Its own lowest few and each of theirs were then run in the triple-zeta basis, where each method gives its lowest. They all start from r²SCAN's orbitals, so they can miss a state that it puts higher or lacks, as where Hartree–Fock would part the two spins further, or slide into another of the same symmetry. No solution's stability was tested, so one may be a saddle point, and too high. For each free atom, up to eight within 2 eV were run in every method. A d-block atom was also run from every high-spin filling of its s and d orbitals, and of their hybrids. Under about 100 eV, Hartree–Fock then made a like search of its own for the pair, and gives the lower of its two results. MP2 and CCSD(T) weren't run on that search's states.", "correlated_methods": "CCSD(T) is unrestricted MP2 in the triple-zeta basis, plus the difference between CCSD(T) and MP2 in the double-zeta one, without its highest empty orbitals. For the pair it's the lowest over the configurations that are lowest in r²SCAN, ωB97M-V or MP2. A run with an amplitude over 0.6 has broken down, and isn't counted, for the pair or for an atom. CCSD(T) also needs the same Hartree–Fock determinant in both bases. So under 100 eV it isn't given where a jump in the difference between their MP2 correlation energies suggests otherwise, as at about 0.2% of points. MP2 and CCSD(T) correlate all 13 electrons.", "formulas": "ZBL, Kr–C and Molière aren't calculations of this pair. They're the general screened Coulomb formulas that simulators of sputtering and implantation use, with the last two on Firsov's screening length, as in SDTrimSP's manual (Mutzke et al., report IPP 2019-02).", "numerical_checks": "A sample of 89 pairs was searched again, about twice as widely. Atoms with open d shells are the hardest to search, and there is one such atom in 39 of those pairs, and two in 14. Of the sample's 1845 distances, the second search was over 0.05 eV lower at 5 (at worst by 0.08 eV, for Mg–La at 2.2 Å, or 4% of its energy of 2.11 eV), and the first at 4 (at worst by 0.12 eV, for Br–Zr at 2 Å, or 7.1% of its energy of -1.67 eV). At 24 test geometries of 12 pairs, a much finer grid, exact integrals on the same density, and dropping fewer nearly dependent functions each moved r²SCAN's repulsion by at most 0.004 eV, and at most 0.7%.", "lab_check": "This sort of pair hasn't been checked against measurements, which we have only for pairs of noble gases. Pairs of noble gases missed our check against 26 curves of 14 pairs, which were fitted to the scattering of fast beams between 1954 and 1974, and mostly come from one review (Leonas, Sov. Phys. Usp. 15, 266 (1973)). At the middles of those curves, from 0.4 to 78 eV, r²SCAN's closest approach is off by a mean 5.4% (the mark was 5%, the signed mean is +3.7% and the worst 13%), CCSD(T)'s by 5.4% and the ZBL formula's by 9.7%. In its changes between pairs, of a mean 0.61 Å, r²SCAN is off by 21% (the mark was a third), with the right sign in 219 of the 222 over 0.1 Å.", "free_atoms_in_r²SCAN": {"Li": {"spin": 1, "highest_filled_level_eV": -3.26}, "Ne": {"spin": 0, "highest_filled_level_eV": -13.97}}, "energies_eV": [{"distance_Å": 0.05, "r²SCAN": 6307.6, "LDA": 6308.5, "PBE0": 6307.9, "ωB97M-V": 6307.9, "Hartree–Fock": 6308.5, "MP2": 6308.1, "CCSD(T)": 6307.8, "ZBL": 6186.6, "Kr–C": 6485.2, "Molière": 6178.7}, {"distance_Å": 0.07, "r²SCAN": 4059.3, "LDA": 4059.0, "PBE0": 4059.6, "ωB97M-V": 4060.1, "Hartree–Fock": 4060.6, "MP2": 4060.1, "CCSD(T)": 4059.8, "ZBL": 3939.5, "Kr–C": 4173.6, "Molière": 3969.0}, {"distance_Å": 0.1, "r²SCAN": 2457.3, "LDA": 2456.2, "PBE0": 2457.7, "ωB97M-V": 2458.5, "Hartree–Fock": 2458.9, "MP2": 2458.4, "CCSD(T)": 2458.1, "ZBL": 2353.8, "Kr–C": 2523.4, "Molière": 2403.3}, {"distance_Å": 0.125, "r²SCAN": 1745.7, "LDA": 1744.3, "PBE0": 1746.0, "ωB97M-V": 1746.8, "Hartree–Fock": 1747.1, "MP2": 1746.7, "CCSD(T)": 1746.5, "ZBL": 1666.3, "Kr–C": 1801.2, "Molière": 1719.0}, {"distance_Å": 0.15, "r²SCAN": 1290.5, "LDA": 1289.1, "PBE0": 1290.7, "ωB97M-V": 1291.4, "Hartree–Fock": 1291.5, "MP2": 1291.3, "CCSD(T)": 1291.0, "ZBL": 1237.1, "Kr–C": 1348.0, "Molière": 1288.6}, {"distance_Å": 0.2, "r²SCAN": 761.2, "LDA": 759.9, "PBE0": 761.1, "ωB97M-V": 761.6, "Hartree–Fock": 761.4, "MP2": 761.4, "CCSD(T)": 761.2, "ZBL": 747.2, "Kr–C": 828.7, "Molière": 794.1}, {"distance_Å": 0.25, "r²SCAN": 483.5, "LDA": 482.0, "PBE0": 483.3, "ωB97M-V": 483.6, "Hartree–Fock": 483.3, "MP2": 483.5, "CCSD(T)": 483.2, "ZBL": 488.4, "Kr–C": 552.9, "Molière": 531.3}, {"distance_Å": 0.3, "r²SCAN": 326.5, "LDA": 324.8, "PBE0": 326.1, "ωB97M-V": 326.4, "Hartree–Fock": 326.1, "MP2": 326.3, "CCSD(T)": 326.1, "ZBL": 336.1, "Kr–C": 389.2, "Molière": 376.1}, {"distance_Å": 0.35, "r²SCAN": 233.1, "LDA": 231.2, "PBE0": 232.6, "ωB97M-V": 232.9, "Hartree–Fock": 232.8, "MP2": 233.0, "CCSD(T)": 232.7, "ZBL": 240.1, "Kr–C": 284.6, "Molière": 277.6}, {"distance_Å": 0.4, "r²SCAN": 175.3, "LDA": 173.2, "PBE0": 174.7, "ωB97M-V": 175.1, "Hartree–Fock": 175.1, "MP2": 175.2, "CCSD(T)": 174.9, "ZBL": 176.5, "Kr–C": 214.0, "Molière": 211.6}, {"distance_Å": 0.45, "r²SCAN": 137.8, "LDA": 135.6, "PBE0": 137.3, "ωB97M-V": 137.6, "Hartree–Fock": 138.2, "MP2": 138.1, "CCSD(T)": 137.8, "ZBL": 132.7, "Kr–C": 164.5, "Molière": 165.5}, {"distance_Å": 0.5, "r²SCAN": 111.2, "LDA": 109.0, "PBE0": 111.0, "ωB97M-V": 111.2, "Hartree–Fock": 112.7, "MP2": 112.2, "CCSD(T)": 111.9, "ZBL": 101.7, "Kr–C": 128.7, "Molière": 132.0}, {"distance_Å": 0.6, "r²SCAN": 71.49, "LDA": 69.62, "PBE0": 71.44, "ωB97M-V": 71.61, "Hartree–Fock": 73.63, "MP2": 72.44, "CCSD(T)": 72.38, "ZBL": 62.61, "Kr–C": 81.97, "Molière": 87.97}, {"distance_Å": 0.7, "r²SCAN": 44.0, "LDA": 42.65, "PBE0": 43.85, "ωB97M-V": 43.97, "Hartree–Fock": 45.02, "MP2": 44.36, "CCSD(T)": 44.34, "ZBL": 40.43, "Kr–C": 54.47, "Molière": 61.26}, {"distance_Å": 0.8, "r²SCAN": 26.52, "LDA": 25.53, "PBE0": 26.38, "ωB97M-V": 26.48, "Hartree–Fock": 27.03, "MP2": 26.65, "CCSD(T)": 26.62, "ZBL": 27.1, "Kr–C": 37.39, "Molière": 43.97}, {"distance_Å": 0.9, "r²SCAN": 15.89, "LDA": 15.14, "PBE0": 15.79, "ωB97M-V": 15.87, "Hartree–Fock": 16.17, "MP2": 15.94, "CCSD(T)": 15.91, "ZBL": 18.69, "Kr–C": 26.35, "Molière": 32.24}, {"distance_Å": 1.0, "r²SCAN": 9.519, "LDA": 8.923, "PBE0": 9.443, "ωB97M-V": 9.521, "Hartree–Fock": 9.691, "MP2": 9.546, "CCSD(T)": 9.512, "ZBL": 13.2, "Kr–C": 18.98, "Molière": 24.02}, {"distance_Å": 1.1, "r²SCAN": 5.714, "LDA": 5.237, "PBE0": 5.663, "ωB97M-V": 5.736, "Hartree–Fock": 5.834, "MP2": 5.739, "CCSD(T)": 5.707, "ZBL": 9.493, "Kr–C": 13.93, "Molière": 18.11}, {"distance_Å": 1.2, "r²SCAN": 3.447, "LDA": 3.062, "PBE0": 3.416, "ωB97M-V": 3.483, "Hartree–Fock": 3.543, "MP2": 3.476, "CCSD(T)": 3.447, "ZBL": 6.937, "Kr–C": 10.38, "Molière": 13.78}, {"distance_Å": 1.3, "r²SCAN": 2.1, "LDA": 1.786, "PBE0": 2.082, "ωB97M-V": 2.144, "Hartree–Fock": 2.187, "MP2": 2.133, "CCSD(T)": 2.107, "ZBL": 5.137, "Kr–C": 7.833, "Molière": 10.57}, {"distance_Å": 1.4, "r²SCAN": 1.299, "LDA": 1.042, "PBE0": 1.291, "ωB97M-V": 1.349, "Hartree–Fock": 1.385, "MP2": 1.338, "CCSD(T)": 1.314, "ZBL": 3.849, "Kr–C": 5.98, "Molière": 8.154}, {"distance_Å": 1.5, "r²SCAN": 0.825, "LDA": 0.612, "PBE0": 0.824, "ωB97M-V": 0.879, "Hartree–Fock": 0.913, "MP2": 0.867, "CCSD(T)": 0.847, "ZBL": 2.913, "Kr–C": 4.61, "Molière": 6.326}, {"distance_Å": 1.6, "r²SCAN": 0.545, "LDA": 0.366, "PBE0": 0.547, "ωB97M-V": 0.6, "Hartree–Fock": 0.636, "MP2": 0.589, "CCSD(T)": 0.571, "ZBL": 2.226, "Kr–C": 3.582, "Molière": 4.93}, {"distance_Å": 1.8, "r²SCAN": 0.279, "LDA": 0.146, "PBE0": 0.285, "ωB97M-V": 0.334, "Hartree–Fock": 0.374, "MP2": 0.327, "CCSD(T)": 0.313, "ZBL": 1.333, "Kr–C": 2.207, "Molière": 3.029}, {"distance_Å": 2.0, "r²SCAN": 0.179, "LDA": 0.073, "PBE0": 0.185, "ωB97M-V": 0.229, "Hartree–Fock": 0.273, "MP2": 0.228, "CCSD(T)": 0.216, "ZBL": 0.823, "Kr–C": 1.388, "Molière": 1.885}, {"distance_Å": 2.2, "r²SCAN": 0.133, "LDA": 0.041, "PBE0": 0.136, "ωB97M-V": 0.174, "Hartree–Fock": 0.22, "MP2": 0.178, "CCSD(T)": 0.169, "ZBL": 0.521, "Kr–C": 0.887, "Molière": 1.184}, {"distance_Å": 2.4, "r²SCAN": 0.101, "LDA": 0.021, "PBE0": 0.104, "ωB97M-V": 0.135, "Hartree–Fock": 0.18, "MP2": 0.142, "CCSD(T)": 0.134, "ZBL": 0.339, "Kr–C": 0.574, "Molière": 0.751}, {"distance_Å": 2.6, "r²SCAN": 0.075, "LDA": 0.006, "PBE0": 0.077, "ωB97M-V": 0.103, "Hartree–Fock": 0.144, "MP2": 0.111, "CCSD(T)": 0.104, "ZBL": 0.224, "Kr–C": 0.375, "Molière": 0.479}, {"distance_Å": 2.8, "r²SCAN": 0.052, "LDA": -0.006, "PBE0": 0.055, "ωB97M-V": 0.076, "Hartree–Fock": 0.112, "MP2": 0.084, "CCSD(T)": 0.078, "ZBL": 0.152, "Kr–C": 0.246, "Molière": 0.307}], "closest_approach": {"about": "The turning point of a head-on collision with that energy in the centre-of-mass frame, by interpolating each method's energies.", "values": [{"energy_eV": 1, "distance_Å": {"r²SCAN": 1.457, "LDA": 1.408, "PBE0": 1.456, "ωB97M-V": 1.469, "Hartree–Fock": 1.477, "MP2": 1.466, "CCSD(T)": 1.461, "ZBL": 1.918, "Kr–C": 2.146, "Molière": 2.274}, "formulas'_errors_in_%_of_r²SCAN's_distance": {"ZBL": 31.6, "Kr–C": 47.3, "Molière": 56.1}, "of_the_methods_but_Hartree–Fock": {"spread_in_%_of_r²SCAN's_distance": 4.2, "against_ZBL": "all stop the atoms closer together"}}, {"energy_eV": 3, "distance_Å": {"r²SCAN": 1.228, "LDA": 1.204, "PBE0": 1.226, "ωB97M-V": 1.23, "Hartree–Fock": 1.234, "MP2": 1.23, "CCSD(T)": 1.228, "ZBL": 1.489, "Kr–C": 1.672, "Molière": 1.804}, "formulas'_errors_in_%_of_r²SCAN's_distance": {"ZBL": 21.3, "Kr–C": 36.2, "Molière": 46.9}, "of_the_methods_but_Hartree–Fock": {"spread_in_%_of_r²SCAN's_distance": 2.2, "against_ZBL": "all stop the atoms closer together"}}, {"energy_eV": 10, "distance_Å": {"r²SCAN": 0.99, "LDA": 0.978, "PBE0": 0.989, "ωB97M-V": 0.99, "Hartree–Fock": 0.994, "MP2": 0.991, "CCSD(T)": 0.99, "ZBL": 1.084, "Kr–C": 1.213, "Molière": 1.321}, "formulas'_errors_in_%_of_r²SCAN's_distance": {"ZBL": 9.4, "Kr–C": 22.5, "Molière": 33.4}, "of_the_methods_but_Hartree–Fock": {"spread_in_%_of_r²SCAN's_distance": 1.3, "against_ZBL": "all stop the atoms closer together"}}, {"energy_eV": 30, "distance_Å": {"r²SCAN": 0.776, "LDA": 0.769, "PBE0": 0.775, "ωB97M-V": 0.775, "Hartree–Fock": 0.78, "MP2": 0.777, "CCSD(T)": 0.777, "ZBL": 0.774, "Kr–C": 0.862, "Molière": 0.924}, "formulas'_errors_in_%_of_r²SCAN's_distance": {"ZBL": -0.3, "Kr–C": 11.1, "Molière": 19.1}, "of_the_methods_but_Hartree–Fock": {"spread_in_%_of_r²SCAN's_distance": 1.0, "against_ZBL": "they disagree on the sign"}}, {"energy_eV": 100, "distance_Å": {"r²SCAN": 0.524, "LDA": 0.519, "PBE0": 0.524, "ωB97M-V": 0.524, "Hartree–Fock": 0.529, "MP2": 0.527, "CCSD(T)": 0.526, "ZBL": 0.503, "Kr–C": 0.555, "Molière": 0.567}, "formulas'_errors_in_%_of_r²SCAN's_distance": {"ZBL": -4.0, "Kr–C": 5.8, "Molière": 8.1}, "of_the_methods_but_Hartree–Fock": {"spread_in_%_of_r²SCAN's_distance": 1.4, "against_ZBL": "all stop the atoms farther apart"}}, {"energy_eV": 300, "distance_Å": {"r²SCAN": 0.3118, "LDA": 0.3111, "PBE0": 0.3117, "ωB97M-V": 0.3118, "Hartree–Fock": 0.3117, "MP2": 0.3118, "CCSD(T)": 0.3117, "ZBL": 0.3164, "Kr–C": 0.3412, "Molière": 0.3367}, "formulas'_errors_in_%_of_r²SCAN's_distance": {"ZBL": 1.4, "Kr–C": 9.4, "Molière": 8.0}, "of_the_methods_but_Hartree–Fock": {"spread_in_%_of_r²SCAN's_distance": 0.3, "against_ZBL": "all stop the atoms closer together"}}, {"energy_eV": 1000, "distance_Å": {"r²SCAN": 0.173, "LDA": 0.1729, "PBE0": 0.173, "ωB97M-V": 0.1731, "Hartree–Fock": 0.1731, "MP2": 0.1731, "CCSD(T)": 0.1731, "ZBL": 0.1699, "Kr–C": 0.1794, "Molière": 0.1749}, "formulas'_errors_in_%_of_r²SCAN's_distance": {"ZBL": -1.8, "Kr–C": 3.7, "Molière": 1.1}, "of_the_methods_but_Hartree–Fock": {"spread_in_%_of_r²SCAN's_distance": 0.1, "against_ZBL": "all stop the atoms farther apart"}}, {"energy_eV": 3000, "distance_Å": {"r²SCAN": 0.0871, "LDA": 0.0871, "PBE0": 0.0871, "ωB97M-V": 0.0871, "Hartree–Fock": 0.0871, "MP2": 0.0871, "CCSD(T)": 0.0871, "ZBL": 0.0848, "Kr–C": 0.0887, "Molière": 0.0857}, "formulas'_errors_in_%_of_r²SCAN's_distance": {"ZBL": -2.6, "Kr–C": 1.9, "Molière": -1.6}, "of_the_methods_but_Hartree–Fock": {"spread_in_%_of_r²SCAN's_distance": 0.0, "against_ZBL": "all stop the atoms farther apart"}}]}, "momentum_transfer_cross_section": {"about": "The classical scattering integral of 1 − cos θ over the impact area, at that energy in the centre-of-mass frame, by our own quadrature. A calculated curve counts only where it's positive, so the pair's attraction is left out. The nuclear stopping is the energy that the moving atom loses to one at rest, integrated over the impact area, and so is that area times half its loss in a head-on collision. It's for the elements' mean masses, and leaves out electronic stopping.", "values": [{"energy_eV": 100, "area_Å²": {"r²SCAN": 1.17, "LDA": 1.15, "PBE0": 1.17, "ωB97M-V": 1.17, "Hartree–Fock": 1.19, "MP2": 1.18, "CCSD(T)": 1.18, "ZBL": 1.08, "Kr–C": 1.32, "Molière": 1.45}, "formulas'_errors_in_%_of_r²SCAN's_area": {"ZBL": -8.0, "Kr–C": 13.0, "Molière": 24.0}, "nuclear_stopping": {"Li on Ne": {"energy_in_the_laboratory_eV": 134, "eV_Å²": {"r²SCAN": 59.9, "ZBL": 55.1}}, "Ne on Li": {"energy_in_the_laboratory_eV": 391, "eV_Å²": {"r²SCAN": 174.0, "ZBL": 160.0}}}}, {"energy_eV": 300, "area_Å²": {"r²SCAN": 0.467, "LDA": 0.462, "PBE0": 0.466, "ωB97M-V": 0.467, "Hartree–Fock": 0.469, "MP2": 0.468, "CCSD(T)": 0.467, "ZBL": 0.457, "Kr–C": 0.544, "Molière": 0.55}, "formulas'_errors_in_%_of_r²SCAN's_area": {"ZBL": -2.1, "Kr–C": 16.6, "Molière": 17.8}, "nuclear_stopping": {"Li on Ne": {"energy_in_the_laboratory_eV": 403, "eV_Å²": {"r²SCAN": 71.7, "ZBL": 70.1}}, "Ne on Li": {"energy_in_the_laboratory_eV": 1172, "eV_Å²": {"r²SCAN": 208.0, "ZBL": 204.0}}}}, {"energy_eV": 1000, "area_Å²": {"r²SCAN": 0.15, "LDA": 0.15, "PBE0": 0.15, "ωB97M-V": 0.15, "Hartree–Fock": 0.15, "MP2": 0.15, "CCSD(T)": 0.15, "ZBL": 0.149, "Kr–C": 0.17, "Molière": 0.164}, "formulas'_errors_in_%_of_r²SCAN's_area": {"ZBL": -0.9, "Kr–C": 13.0, "Molière": 8.9}, "nuclear_stopping": {"Li on Ne": {"energy_in_the_laboratory_eV": 1344, "eV_Å²": {"r²SCAN": 77.0, "ZBL": 76.3}}, "Ne on Li": {"energy_in_the_laboratory_eV": 3908, "eV_Å²": {"r²SCAN": 224.0, "ZBL": 222.0}}}}, {"energy_eV": 3000, "area_Å²": {"r²SCAN": 0.0455, "LDA": 0.0454, "PBE0": 0.0455, "ωB97M-V": 0.0455, "Hartree–Fock": 0.0455, "MP2": 0.0455, "CCSD(T)": 0.0455, "ZBL": 0.0435, "Kr–C": 0.0483, "Molière": 0.0457}, "formulas'_errors_in_%_of_r²SCAN's_area": {"ZBL": -4.4, "Kr–C": 6.2, "Molière": 0.4}, "nuclear_stopping": {"Li on Ne": {"energy_in_the_laboratory_eV": 4032, "eV_Å²": {"r²SCAN": 69.8, "ZBL": 66.7}}, "Ne on Li": {"energy_in_the_laboratory_eV": 11723, "eV_Å²": {"r²SCAN": 203.0, "ZBL": 194.0}}}}]}, "electronic_states": {"about": "In r²SCAN. The screening is the energy as a share of the bare nuclei's repulsion. The spin is the excess of electrons with one spin over those with the other, or 2S. Where S² is well over S(S + 1), the determinant mixes several spin states, and its spin needn't be the true ground state's. Other methods' spins are given where their lowest configuration's differs. A dipole is positive if the second atom's end is. The next configuration's energy is over the lowest's, and is given only where one that was run lies within 1 eV. It has to differ in its numbers of σ, π, δ or φ electrons, or of doubly filled orbitals.", "values": [{"distance_Å": 0.05, "screening": 0.73, "electrons": "9 σ, 4 π", "spin": 1, "S²": 0.77, "highest_filled_level_eV": -3.91, "dipole_D": -0.01, "next_configuration_eV": 0.49, "starts_tried": 6}, {"distance_Å": 0.07, "screening": 0.658, "electrons": "9 σ, 4 π", "spin": 1, "S²": 0.77, "highest_filled_level_eV": -4.25, "dipole_D": 0.11, "next_configuration_eV": 0.89, "starts_tried": 8}, {"distance_Å": 0.1, "screening": 0.569, "electrons": "9 σ, 4 π", "spin": 1, "S²": 0.76, "highest_filled_level_eV": -4.6, "dipole_D": 0.45, "starts_tried": 8}, {"distance_Å": 0.125, "screening": 0.505, "electrons": "9 σ, 4 π", "spin": 1, "S²": 0.75, "highest_filled_level_eV": -4.63, "dipole_D": 0.55, "starts_tried": 7}, {"distance_Å": 0.15, "screening": 0.448, "electrons": "9 σ, 4 π", "spin": 1, "S²": 0.75, "highest_filled_level_eV": -4.45, "dipole_D": 0.36, "starts_tried": 6}, {"distance_Å": 0.2, "screening": 0.352, "electrons": "9 σ, 4 π", "spin": 1, "S²": 0.75, "highest_filled_level_eV": -4.01, "dipole_D": -0.28, "starts_tried": 6}, {"distance_Å": 0.25, "screening": 0.28, "electrons": "9 σ, 4 π", "spin": 1, "S²": 0.75, "highest_filled_level_eV": -3.69, "dipole_D": -0.79, "starts_tried": 6}, {"distance_Å": 0.3, "screening": 0.227, "electrons": "9 σ, 4 π", "spin": 1, "S²": 0.75, "highest_filled_level_eV": -3.49, "dipole_D": -1.12, "starts_tried": 6}, {"distance_Å": 0.35, "screening": 0.189, "electrons": "9 σ, 4 π", "spin": 1, "S²": 0.75, "highest_filled_level_eV": -3.35, "dipole_D": -1.31, "starts_tried": 6}, {"distance_Å": 0.4, "screening": 0.162, "electrons": "9 σ, 4 π", "spin": 1, "S²": 0.75, "highest_filled_level_eV": -3.25, "dipole_D": -1.38, "next_configuration_eV": 0.95, "starts_tried": 6}, {"distance_Å": 0.45, "screening": 0.144, "electrons": "9 σ, 4 π", "spin": 1, "S²": 0.75, "highest_filled_level_eV": -3.14, "dipole_D": -1.38, "next_configuration_eV": 0.87, "starts_tried": 6}, {"distance_Å": 0.5, "screening": 0.129, "electrons": "9 σ, 4 π", "spin": 1, "S²": 0.76, "highest_filled_level_eV": -2.99, "dipole_D": -0.9, "next_configuration_eV": 0.9, "starts_tried": 6}, {"distance_Å": 0.6, "screening": 0.0993, "electrons": "9 σ, 4 π", "spin": 1, "S²": 0.75, "highest_filled_level_eV": -2.75, "dipole_D": 1.45, "starts_tried": 6}, {"distance_Å": 0.7, "screening": 0.0713, "electrons": "9 σ, 4 π", "spin": 1, "S²": 0.75, "highest_filled_level_eV": -2.86, "dipole_D": 2.18, "starts_tried": 6}, {"distance_Å": 0.8, "screening": 0.0491, "electrons": "9 σ, 4 π", "spin": 1, "S²": 0.75, "highest_filled_level_eV": -2.92, "dipole_D": 2.35, "starts_tried": 6}, {"distance_Å": 0.9, "screening": 0.0331, "electrons": "9 σ, 4 π", "spin": 1, "S²": 0.75, "highest_filled_level_eV": -2.93, "dipole_D": 2.45, "starts_tried": 6}, {"distance_Å": 1.0, "screening": 0.022, "electrons": "9 σ, 4 π", "spin": 1, "S²": 0.75, "highest_filled_level_eV": -2.92, "dipole_D": 2.54, "starts_tried": 6}, {"distance_Å": 1.1, "screening": 0.0145, "electrons": "9 σ, 4 π", "spin": 1, "S²": 0.75, "highest_filled_level_eV": -2.91, "dipole_D": 2.61, "starts_tried": 6}, {"distance_Å": 1.2, "screening": 0.00958, "electrons": "9 σ, 4 π", "spin": 1, "S²": 0.75, "highest_filled_level_eV": -2.9, "dipole_D": 2.67, "starts_tried": 6}, {"distance_Å": 1.3, "screening": 0.00632, "electrons": "9 σ, 4 π", "spin": 1, "S²": 0.75, "highest_filled_level_eV": -2.89, "dipole_D": 2.7, "starts_tried": 6}, {"distance_Å": 1.4, "screening": 0.00421, "electrons": "9 σ, 4 π", "spin": 1, "S²": 0.75, "highest_filled_level_eV": -2.88, "dipole_D": 2.71, "starts_tried": 6}, {"distance_Å": 1.5, "screening": 0.00287, "electrons": "9 σ, 4 π", "spin": 1, "S²": 0.75, "highest_filled_level_eV": -2.88, "dipole_D": 2.69, "starts_tried": 6}, {"distance_Å": 1.6, "screening": 0.00202, "electrons": "9 σ, 4 π", "spin": 1, "S²": 0.75, "highest_filled_level_eV": -2.89, "dipole_D": 2.65, "starts_tried": 6}, {"distance_Å": 1.8, "screening": 0.00116, "electrons": "9 σ, 4 π", "spin": 1, "S²": 0.75, "highest_filled_level_eV": -2.92, "dipole_D": 2.48, "starts_tried": 6}, {"distance_Å": 2.0, "screening": 0.00083, "electrons": "9 σ, 4 π", "spin": 1, "S²": 0.75, "highest_filled_level_eV": -2.97, "dipole_D": 2.22, "starts_tried": 6}, {"distance_Å": 2.2, "screening": 0.000677, "electrons": "9 σ, 4 π", "spin": 1, "S²": 0.75, "highest_filled_level_eV": -3.02, "dipole_D": 1.9, "starts_tried": 6}, {"distance_Å": 2.4, "screening": 0.000564, "electrons": "9 σ, 4 π", "spin": 1, "S²": 0.75, "highest_filled_level_eV": -3.07, "dipole_D": 1.56, "starts_tried": 6}, {"distance_Å": 2.6, "screening": 0.000452, "electrons": "9 σ, 4 π", "spin": 1, "S²": 0.75, "highest_filled_level_eV": -3.11, "dipole_D": 1.22, "starts_tried": 6}, {"distance_Å": 2.8, "screening": 0.000335, "electrons": "9 σ, 4 π", "spin": 1, "S²": 0.75, "highest_filled_level_eV": -3.15, "dipole_D": 0.9, "starts_tried": 6}]}, "convergence_with_the_basis": [{"distance_Å": 0.1, "r²SCAN_eV": {"double_zeta": 2460.3, "triple_zeta": 2457.3, "quadruple_zeta": 2456.9}, "triple_over_quadruple_in_%": 0.0}, {"distance_Å": 0.3, "r²SCAN_eV": {"double_zeta": 328.0, "triple_zeta": 326.5, "quadruple_zeta": 326.3}, "triple_over_quadruple_in_%": 0.0}, {"distance_Å": 0.8, "r²SCAN_eV": {"double_zeta": 26.69, "triple_zeta": 26.52, "quadruple_zeta": 26.51}, "triple_over_quadruple_in_%": 0.0}, {"distance_Å": 1.2, "r²SCAN_eV": {"double_zeta": 3.503, "triple_zeta": 3.447, "quadruple_zeta": 3.444}, "triple_over_quadruple_in_%": 0.1}], "against_VASP": {"about": "How close VASP's PAW files can come. These are other runs than those above: r²SCAN without spin and with Fermi smearing of 0.3 eV, for the pair and its atoms, so that both codes treat spin and occupations alike. The values are free energies. VASP had its PBE-made files, a cubic box of 11 Å and the stated cutoff. Its error is against PySCF with all electrons, and includes those of its frozen cores, its overlapping spheres, its cutoff and its box, and that of PySCF's basis. The box's reached 3.5% in tests with Cs, at 3 eV. VASP's error is given as a percentage only where the all-electron repulsion is over 3 eV. A null is a run that didn't converge or finish, as VASP's may not where its spheres overlap far.", "values": [{"distance_Å": 0.35, "all_electrons_eV": 233.2, "VASP_eV": {"Li and Ne at 400 eV": 133.4, "Li_sv and Ne at 500 eV": 99.42, "Li_AE_GW and Ne_GW at 900 eV": 376.5}, "error_in_%": {"Li and Ne at 400 eV": -42.8, "Li_sv and Ne at 500 eV": -57.4, "Li_AE_GW and Ne_GW at 900 eV": 61.5}}, {"distance_Å": 0.4, "all_electrons_eV": 175.3, "VASP_eV": {"Li and Ne at 400 eV": 98.08, "Li_sv and Ne at 500 eV": -14.7, "Li_AE_GW and Ne_GW at 900 eV": 281.3}, "error_in_%": {"Li and Ne at 400 eV": -44.1, "Li_sv and Ne at 500 eV": -108.4, "Li_AE_GW and Ne_GW at 900 eV": 60.4}}, {"distance_Å": 0.45, "all_electrons_eV": 137.8, "VASP_eV": {"Li and Ne at 400 eV": 72.69, "Li_sv and Ne at 500 eV": -78.03, "Li_AE_GW and Ne_GW at 900 eV": 211.1}, "error_in_%": {"Li and Ne at 400 eV": -47.3, "Li_sv and Ne at 500 eV": -156.6, "Li_AE_GW and Ne_GW at 900 eV": 53.1}}, {"distance_Å": 0.5, "all_electrons_eV": 111.2, "VASP_eV": {"Li and Ne at 400 eV": 54.39, "Li_sv and Ne at 500 eV": -99.93, "Li_AE_GW and Ne_GW at 900 eV": 157.8}, "error_in_%": {"Li and Ne at 400 eV": -51.1, "Li_sv and Ne at 500 eV": -189.9, "Li_AE_GW and Ne_GW at 900 eV": 41.9}}, {"distance_Å": 0.6, "all_electrons_eV": 71.45, "VASP_eV": {"Li and Ne at 400 eV": 31.95, "Li_sv and Ne at 500 eV": -70.59, "Li_AE_GW and Ne_GW at 900 eV": 86.99}, "error_in_%": {"Li and Ne at 400 eV": -55.3, "Li_sv and Ne at 500 eV": -198.8, "Li_AE_GW and Ne_GW at 900 eV": 21.8}}, {"distance_Å": 0.7, "all_electrons_eV": 43.98, "VASP_eV": {"Li and Ne at 400 eV": 20.69, "Li_sv and Ne at 500 eV": -14.07, "Li_AE_GW and Ne_GW at 900 eV": 48.22}, "error_in_%": {"Li and Ne at 400 eV": -53.0, "Li_sv and Ne at 500 eV": -132.0, "Li_AE_GW and Ne_GW at 900 eV": 9.6}}, {"distance_Å": 0.8, "all_electrons_eV": 26.51, "VASP_eV": {"Li and Ne at 400 eV": 14.72, "Li_sv and Ne at 500 eV": 18.84, "Li_AE_GW and Ne_GW at 900 eV": 27.64}, "error_in_%": {"Li and Ne at 400 eV": -44.5, "Li_sv and Ne at 500 eV": -28.9, "Li_AE_GW and Ne_GW at 900 eV": 4.3}}, {"distance_Å": 0.9, "all_electrons_eV": 15.88, "VASP_eV": {"Li and Ne at 400 eV": 10.85, "Li_sv and Ne at 500 eV": 19.8, "Li_AE_GW and Ne_GW at 900 eV": 16.42}, "error_in_%": {"Li and Ne at 400 eV": -31.7, "Li_sv and Ne at 500 eV": 24.6, "Li_AE_GW and Ne_GW at 900 eV": 3.4}}, {"distance_Å": 1.0, "all_electrons_eV": 9.508, "VASP_eV": {"Li and Ne at 400 eV": 7.817, "Li_sv and Ne at 500 eV": 13.01, "Li_AE_GW and Ne_GW at 900 eV": 9.908}, "error_in_%": {"Li and Ne at 400 eV": -17.8, "Li_sv and Ne at 500 eV": 36.8, "Li_AE_GW and Ne_GW at 900 eV": 4.2}}, {"distance_Å": 1.1, "all_electrons_eV": 5.701, "VASP_eV": {"Li and Ne at 400 eV": 5.364, "Li_sv and Ne at 500 eV": 7.503, "Li_AE_GW and Ne_GW at 900 eV": 5.973}, "error_in_%": {"Li and Ne at 400 eV": -5.9, "Li_sv and Ne at 500 eV": 31.6, "Li_AE_GW and Ne_GW at 900 eV": 4.8}}, {"distance_Å": 1.2, "all_electrons_eV": 3.433, "VASP_eV": {"Li and Ne at 400 eV": 3.499, "Li_sv and Ne at 500 eV": 4.125, "Li_AE_GW and Ne_GW at 900 eV": 3.586}, "error_in_%": {"Li and Ne at 400 eV": 1.9, "Li_sv and Ne at 500 eV": 20.1, "Li_AE_GW and Ne_GW at 900 eV": 4.4}}, {"distance_Å": 1.3, "all_electrons_eV": 2.084, "VASP_eV": {"Li and Ne at 400 eV": 2.212, "Li_sv and Ne at 500 eV": 2.307, "Li_AE_GW and Ne_GW at 900 eV": 2.159}}, {"distance_Å": 1.4, "all_electrons_eV": 1.283, "VASP_eV": {"Li and Ne at 400 eV": 1.377, "Li_sv and Ne at 500 eV": 1.345, "Li_AE_GW and Ne_GW at 900 eV": 1.317}}, {"distance_Å": 1.5, "all_electrons_eV": 0.809, "VASP_eV": {"Li and Ne at 400 eV": 0.87, "Li_sv and Ne at 500 eV": 0.816, "Li_AE_GW and Ne_GW at 900 eV": 0.824}}]}, "run_times": ["a free atom's levels in PySCF, in r²SCAN and then Hartree–Fock, to choose its frozen core, 2 runs (1 atoms): 2 to 3 s each on 16 vCPUs (AMD EPYC).", "all-electron runs of a free atom in PySCF: a search of its configurations in r²SCAN, and then LDA, PBE0, ωB97M-V, Hartree–Fock, MP2 and CCSD(T), 2 runs (1 atoms): 5 to 7 s each on 16 vCPUs (AMD EPYC).", "all-electron runs of the pair at each distance in PySCF: a search of its configurations in r²SCAN, and then LDA, PBE0, ωB97M-V, Hartree–Fock, MP2 and CCSD(T) (2 atoms): 177 s on 16 vCPUs (AMD EPYC).", "a search of the pair's configurations, in all-electron Hartree–Fock in PySCF (2 atoms): 19 s on 16 vCPUs (AMD EPYC).", "all-electron r²SCAN single points without spin in PySCF, of the pair and its atoms (2 atoms): 18 s on 16 vCPUs (AMD EPYC)."]}